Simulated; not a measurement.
{"formula": "Rh2TiIn", "space_group": "I4/mmm", "property": "orbital make-up of the electronic states", "method": {"name": "r²SCAN, with Löwdin's projections of the states", "program": "our DFT code", "known_error": "In our tests on 61 crystals, our DFT code and VASP agreed within 0.05 eV on a centre and 1 point on a share nine times in ten, but another choice of orbitals often changes a share by 10 to 60% of itself, and typically moves a centre by 0.1 eV, or by 0.3 for an early metal's d and 0.7 for a metal's p."}, "notes": ["Our DFT code projects the states on free atoms' orbitals, made orthogonal by Löwdin's method, and our own script averages over energy, so counts and shares are approximate.", "A shell's centre is the mean energy of the middle 80% of its filled states, over all its element's atoms, and its marks are the means around their 10% and 90% points. Its count includes its share of the bonds, so a formally empty shell has one too.", "Energies are from the Fermi level, and states are counted down to −12 eV, or −17 for Ti 3d, In 5s and In 5p. A shell may have gaps between its marks, so its centre is a mean and needn't be a level. Weight in a distant band can pull a mark far out, and the centre too.", "Densities of states are of both spins, and are converged to about 5%, except beside narrow peaks and in dips. Those at the Fermi level are averaged over about 0.1 eV, so beside a steep edge they take in its tail.", "The rest of the states lies in shells that aren't named, such as most elements' outer s, or in no orbital, as between the atoms. Most metals' empty p shells aren't projected on, so their neighbours' counts and shares take in part of that weight.", "These states are calculated without spin–orbit coupling, which would split In 5p."], "values": {"filled_shells": {"Rh 4d": {"electrons_per_atom": 8.4, "centre_eV": -2.91, "lower_mark_eV": -4.5, "upper_mark_eV": -1.4}, "Ti 3d": {"electrons_per_atom": 2.7, "centre_eV": -2.57, "lower_mark_eV": -4.9, "upper_mark_eV": -0.6}, "In 5s": {"electrons_per_atom": 1.1, "centre_eV": -6.84, "lower_mark_eV": -8.3, "upper_mark_eV": -2.0}, "In 5p": {"electrons_per_atom": 2.3, "centre_eV": -3.64, "lower_mark_eV": -5.6, "upper_mark_eV": -0.9}}, "states_at_the_fermi_level_per_eV_per_atom": 0.31, "mean_states_per_eV_per_atom_in_ranges_from_the_fermi_level": {"−1.5 to 0 eV": 0.5, "−0.3 to 0 eV": 0.3, "0 to 0.3 eV": 0.39, "0 to 1.5 eV": 1.07}, "shares_at_the_fermi_level_percent": {"Rh 4d": 40, "Ti 3d": 39, "In 5p": 14, "In 5s": 1, "the rest": 6}, "states_at_the_fermi_level_per_eV_per_atom_of_its_element": {"Rh 4d": 0.25, "Ti 3d": 0.49, "In 5s": 0.013, "In 5p": 0.17}}, "structure": {"cell": {"a": 4.232, "c": 6.911}, "sites": [["Rh", "4d", 0, 0.5, 0.25], ["Ti", "2a", 0, 0, 0], ["In", "2b", 0, 0, 0.5]], "relaxed_in": "r²SCAN", "starting_structure": "a calculated one from the Open Quantum Materials Database"}, "ground_state": {"method": "r²SCAN", "program": "our DFT code", "energy_above_hull_meV_per_atom": 0, "magnetic_order": "none"}, "notes_on_the_results": {"notes": ["Within 1.5 eV of the Fermi level the density of states, per eV and atom and averaged over about 0.1 eV, is highest (2.00) at +1.30 eV. Within 1.5 eV of the Fermi level it is lowest (0.30) at −0.15 eV."]}, "run_times": {"this_property": ["Our DFT code, r²SCAN single point with density of states (4 atoms, 10×10×10 k-mesh, 19×19×19 k-mesh for the density of states): 30 s on 4 vCPUs (AMD EPYC)."]}}